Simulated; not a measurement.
{"formula": "C28H20N2", "space_group": "P-1", "property": "band gap", "method": {"name": "HSE06, without phonons or spin–orbit coupling, but for the values that name the coupling", "program": "dft", "known_error": ""}, "notes": ["Coordinates of k are in the reciprocal axes of the conventional cell."], "structure": {"cell": {"a": 6.746, "b": 8.821, "c": 9.249, "alpha": 67.18, "beta": 68.7, "gamma": 75.74}, "sites": [["C", "2i", 0.0302, 0.0559, 0.263], ["C", "2i", 0.0402, 0.6671, 0.9246], ["C", "2i", 0.0688, 0.838, 0.8509], ["C", "2i", 0.0957, 0.394, 0.1245], ["C", "2i", 0.1335, 0.562, 0.0494], ["C", "2i", 0.169, 0.1146, 0.3074], ["C", "2i", 0.1994, 0.2782, 0.2406], ["C", "2i", 0.2432, 0.6176, 0.2519], ["C", "2i", 0.2679, 0.6303, 0.0968], ["C", "2i", 0.3222, 0.6685, 0.4681], ["C", "2i", 0.3096, 0.2063, 0.7382], ["C", "2i", 0.3768, 0.6808, 0.3033], ["C", "2i", 0.4564, 0.7195, 0.5193], ["C", "2i", 0.4344, 0.2505, 0.8023], ["H", "2i", 0.0011, 0.9272, 0.3199], ["H", "2i", 0.112, 0.5552, 0.3507], ["H", "2i", 0.1711, 0.8848, 0.887], ["H", "2i", 0.1782, 0.6166, 0.5567], ["H", "2i", 0.1587, 0.1592, 0.8184], ["H", "2i", 0.251, 0.0306, 0.3953], ["H", "2i", 0.3048, 0.3209, 0.277], ["H", "2i", 0.3918, 0.7006, -0.0028], ["H", "2i", 0.3811, 0.235, 0.932], ["H", "2i", 0.414, 0.7092, 0.6475], ["N", "2i", 0.3595, 0.2206, 0.5798]], "relaxed_in": "r²SCAN+rVV10", "starting_structure": "a measured one from the Crystallography Open Database"}, "values": {"band_gap_eV": 2.24, "gap_type": "indirect", "valence_top_at": "zone-boundary point k = (0.5, 0.5, 0)", "conduction_bottom_at": "zone-boundary point k = (0.5, 0, 0.5)", "least_direct_gap_eV": 2.29, "least_direct_gap_at": "zone-boundary point k = (0.5, 0.5, 0)", "band_gap_with_spin_orbit_eV": 2.24}, "ground_state": {"method": "r²SCAN+rVV10", "program": "dft", "energy_above_hull_meV_per_atom": 199, "band_gap_eV": 1.72, "magnetic_order": "none"}, "notes_on_the_results": {"notes": ["Spin–orbit coupling doesn't change the gap in r²SCAN on this structure, and so is taken not to change HSE06's.", "The remaining notes are on the crystal's structure and ground state.", "Its volume ends 7% smaller than in the measured structure from which it began. The calculation leaves out thermal and zero-point expansion."]}, "run_times": {"this_property": ["HSE06 single point with band energies (50 atoms, 24 k-points, bands at 4 k-points): 42 s on 32 vCPUs (AMD EPYC).", "r²SCAN single point, 2 runs (50 atoms): 7 s (24 k-points) and 17 s (96 k-points) on 16 vCPUs (AMD EPYC).", "r²SCAN single point with band energies, 2 runs (50 atoms, 24 k-points): 14 s (bands at 44 k-points) and 19 s (bands at 94 k-points) on 16 vCPUs (AMD EPYC).", "r²SCAN+SOC single point with band energies (50 atoms, 24 k-points, with a search for the band edges over many further k-points): 19 s on 16 vCPUs (AMD EPYC).", "Together these used 43 vCPU-minutes.", "Of these, the runs added for a study of the band edges with spin–orbit coupling (methods run: r²SCAN, r²SCAN+SOC) used 20 vCPU-minutes.", "A calculation may also rest on runs that weren't added for it."]}}